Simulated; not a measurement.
{"formula": "Mg7Ga", "space_group": "P-6m2", "property": "electric field gradients and quadrupole couplings", "method": {"name": "r²SCAN", "program": "dft", "known_error": "In our tests on 74 crystals, 83 quadrupole couplings of various elements lay typically 10% from the measured ones, and within 25% four times in five, though small ones can be far off."}, "notes": ["The gradients are for atoms at rest. Vzz is the tensor's principal value of largest size. A coupling is the size of eQVzz/h, for the isotope's tabulated quadrupole moment Q (Stone, IAEA, INDC(NDS)-0833, 2021). A site's number counts its element's sites in the structure's order."], "caution": "Some of these results are doubtful; see the notes after them.", "values": {"sites": {"Mg1": {"Vzz_1e21_V_per_m2": 0.07, "asymmetry": 0.0, "isotope": "25Mg", "quadrupole_coupling_size_MHz": 0.343, "highest_NQR_line_MHz": 0.103}, "Mg2": {"Vzz_1e21_V_per_m2": -0.31, "asymmetry": 0.97, "isotope": "25Mg", "quadrupole_coupling_size_MHz": 1.47, "highest_NQR_line_MHz": 0.392}, "Mg3": {"Vzz_1e21_V_per_m2": 0.41, "asymmetry": 0.53, "isotope": "25Mg", "quadrupole_coupling_size_MHz": 1.96, "highest_NQR_line_MHz": 0.561}, "Ga": {"Vzz_1e21_V_per_m2": 0.21, "asymmetry": 0.0, "Vzz_axis": "along c", "isotope": "69Ga", "quadrupole_coupling_size_MHz": 0.885, "highest_NQR_line_MHz": 0.442}}}, "structure": {"cell": {"a": 6.246, "c": 5.071}, "sites": [["Mg", "1a", 0, 0, 0], ["Mg", "3j", 0.4977, 0.5023, 0], ["Mg", "3k", 0.8338, 0.1662, 0.5], ["Ga", "1d", "1/3", "2/3", 0.5]], "relaxed_in": "r²SCAN", "starting_structure": "a calculated one from the Materials Project"}, "ground_state": {"method": "r²SCAN", "program": "dft", "energy_above_hull_meV_per_atom": 37, "magnetic_order": "none"}, "notes_on_the_results": {"notes": ["At Ga, a coarser mesh of k-points changes the gradient by 11%.", "By Löwdin's projections, Ga's p orbital along the axis of Vzz holds 1.20 electrons, and the two across it 1.19 each on average. These counts move charge from anions to cations, so they compare only between sites with like neighbours, and to about 0.03 electron. In our tests an imbalance of under 0.2 electron followed the gradient poorly.", "At Mg1, Mg2 and Mg3, a coarser mesh of k-points may change the gradient by up to a quarter, or by 0.04 × 10²¹ V/m² where it is small.", "Where the asymmetry is near 1, Vzz's sign and axis say little."]}, "run_times": {"this_property": ["r²SCAN single point with electric field gradients (8 atoms, 2,704 k-points): 14 s on 16 vCPUs (AMD EPYC).", "r²SCAN single point with electric field gradients (8 atoms, 1,300 k-points): 23 s on 4 vCPUs (Intel Xeon).", "r²SCAN single point (8 atoms, 640 k-points): 22 s on 4 vCPUs (Intel Xeon).", "Together these used 6.7 vCPU-minutes."]}}